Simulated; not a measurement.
{"formula": "Sr2HoOsO6", "space_group": "C2/m", "property": "effective masses", "method": {"name": "r²SCAN without spin–orbit coupling or phonons, as the bare bands' conductivity masses, averaged over each edge's carriers at 300 K", "program": "Our DFT code and BoltzTraP2 26.3.1", "known_error": "We have no test on magnets or on bands as narrow as its holes', whose masses depend strongly on the functional, and whose real carriers often hop as small polarons."}, "notes": ["A carrier's mass is the harmonic mean over directions.", "The distance to the next band is the least at one k-point, among the states within 0.1 eV of the edge.", "The masses are averaged over magnetic domains.", "Spin–orbit coupling on its heavy atoms can change the masses markedly.", "Real 4f levels, which are left out, can lie within the gap, and then take the place of a band edge.", "The moments are held in their order, which a real crystal may have lost at 300 K. Another order, even of nearly the same energy, can halve or double a heavy mass.", "The remaining notes are on the crystal's structure and ground state.", "Ho is calculated as trivalent, with its 4f electrons held in the core, so their moment and levels are left out. Its PAW file is pslibrary's, regenerated with an added f projector that was set by agreement with VASP.", "The ground state's values with spin–orbit coupling are our DFT code's without it, plus the changes that VASP finds in r²SCAN, since our DFT code can't add it with our PAW files that hold 4f electrons in the core.", "The magnetic orders were compared without spin–orbit coupling, which is strong on Os, and can change which is lowest.", "r²SCAN can choose the wrong magnetic order, or give one to a crystal that really has none."], "caution": "Some of these results are doubtful; see the notes after them.", "structure": {"cell": {"a": 9.961, "b": 5.771, "c": 5.832, "beta": 125.1}, "sites": [["Sr", "4i", 0.2474, 0, 0.738], ["Ho", "2a", 0, 0, 0], ["Os", "2d", 0, 0.5, 0.5], ["O", "4i", 0.2659, 0, 0.1892], ["O", "8j", 0.0421, 0.2622, 0.3085]], "relaxed_in": "r²SCAN", "starting_structure": "a calculated one from the Open Quantum Materials Database"}, "values": {"electron_mass_mₑ": 0.86, "electron_masses_by_direction_mₑ": {"normal to the bc plane": 0.59, "along c": 1.1, "along b": 1.1}, "electron_density_of_states_mass_mₑ": 1.9, "effective_density_of_conduction_states_at_300_K_per_cm3": 6.6e+19, "distance_to_the_next_conduction_band_of_its_spin_eV": 0.47, "hole_mass_mₑ": 3.2, "hole_masses_by_direction_mₑ": {"normal to the bc plane": 2.0, "along c": 4.5, "along b": 4.6}, "hole_density_of_states_mass_mₑ": 5.1, "effective_density_of_valence_states_at_300_K_per_cm3": 2.9e+20, "distance_to_the_next_valence_band_of_its_spin_eV": 0.22}, "ground_state": {"method": "r²SCAN", "program": "our DFT code", "energy_above_hull_meV_per_atom": 0, "magnetic_order_without_4f_moments": "antiferromagnetic"}, "notes_on_the_results": {"notes": ["The gap of these bands, 0.93 eV, is well under HSE06's, 2.13, so their edges may be other states than the real ones, or have other shapes.", "The magnetic cell is twice as large as the crystal's primitive cell. That folds the bands, so the next band can be the same one, brought from another wavevector.", "The remaining notes are on the crystal's structure and ground state.", "Without a U, the gap in r²SCAN of a compound with moments on an open d shell can be several times too narrow."]}, "run_times": {"this_property": ["Our DFT code, r²SCAN single point with band energies, 5 runs (20 atoms, 150 k-points, spin-polarised): from 19 s (bands at 265 k-points) to 73 s (bands at 320 k-points) on 16 vCPUs, summing to 3.7 min.", "BoltzTraP2, band interpolation and Boltzmann transport (20 atoms, 8 bands, 627 irreducible k-points): 6 s on 4 vCPUs (AMD EPYC).", "Together these used 60 vCPU-minutes."]}}